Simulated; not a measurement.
{"formula": "Mg2Ga2SeS4", "space_group": "P-3m1", "property": "point defect", "of": {"defect": "Mg vacancy"}, "method": {"name": "DD-RSH-CAM supercell at one k-point, with the atoms held where r²SCAN+rVV10 left them after a search in PBEsol, and corrected for its size", "program": "VASP 6.6.1, with our DFT code for the band gap and the permittivities, and pydefect 0.10.1 for the correction", "known_error": "This sort of defect wasn't checked systematically, but donors' levels deeper than 0.1 eV were 0.4 eV from measured ones on average, and anion vacancies' 0.2 eV."}, "notes": ["Charges from +2 to −2 were calculated, in a supercell of 63 atoms whose images lie 9.9 Å apart. There, at one mean-value k-point, away from Γ, VASP relaxed 26 defect structures with PBEsol, and then, with r²SCAN+rVV10, the best at each charge that the defect held. A relaxation stops, often at its first step in the second functional, once it is predicted to gain under 4 meV more in the first or 8 meV in the second, and that gain is counted. One that runs out of steps may have up to 50 meV left. The size correction (after Kumagai and Oba) uses a static permittivity of 7.3 to 10.8 by axis.", "At a charge of 0 or above, the vacancy's holes can bond the anions around it in many ways. So further starting structures brought those anions together, or moved one towards the empty site. The most promising new structures, if any, were also relaxed in r²SCAN+rVV10, and count where it finds them clearly lower. A still lower one isn't ruled out."], "caution": "Some of these results are doubtful; see the notes after them.", "structure": {"cell": {"a": 3.734, "c": 15.343}, "sites": [["Mg", "2d", "1/3", "2/3", 0.1056], ["Ga", "2d", "1/3", "2/3", 0.6661], ["Se", "1a", 0, 0, 0], ["S", "2d", "1/3", "2/3", 0.3971], ["S", "2d", "1/3", "2/3", 0.8084]], "relaxed_in": "r²SCAN+rVV10", "starting_structure": "a calculated one, made by putting other elements into a structure from the Materials Project or the Crystallography Open Database and relaxing it with the learned potential PET-OMat"}, "values": {"host_band_gap_eV": 1.87, "stable_charges": [2, 0, -1, -2], "transition_levels": [{"charges": "+2/0", "above_valence_band_eV": 0.69, "below_conduction_band_eV": 1.17}, {"charges": "0/-1", "above_valence_band_eV": null, "below_conduction_band_eV": null}, {"charges": "-1/-2", "above_valence_band_eV": null, "below_conduction_band_eV": null}]}, "ground_state": {"method": "r²SCAN+rVV10", "program": "our DFT code", "energy_above_hull_meV_per_atom": 42, "magnetic_order": "none"}, "notes_on_the_results": {"notes": ["VASP then ran DD-RSH-CAM on five of the defect's structures and on the perfect cell, with the atoms held. Those are the states that were stable in r²SCAN or might become so, and the hybrid hasn't tested any other charge. The valence-band top is the perfect cell's highest level, moved by r²SCAN's step from its k-point to the true top, and the gap of 1.9 eV is DD-RSH-CAM's by our DFT code. DD-RSH-CAM's share of exact exchange falls from 100% at short range to 18% at long range, which is the inverse of the crystal's electronic permittivity, and is half way between at 0.4 Å.", "A carrier that is widely spread in r²SCAN isn't shown to be localised in the hybrid. In so small a cell its exchange with itself and the size correction then make its level too deep, so that isn't settled. In our tests such acceptors came out 0.15 to 0.35 eV deeper than measured.", "As the Fermi level rises through the gap, the defect's charge goes from +2 to 0, then −1, then −2. (+2/0) lies 0.69 eV above the valence-band top and 1.17 eV below the conduction-band bottom. It takes more than one electron at once (negative U), and there the charge +1 lies 0.42 eV higher. (0/−1) isn't settled, and came out 0.74 eV above the valence-band top and 1.13 eV below the conduction-band bottom. (−1/−2) isn't settled, and came out 1.02 eV above the valence-band top and 0.84 eV below the conduction-band bottom.", "Counting from the valence-band top, the study from r²SCAN+rVV10's energies, in HSE06's gap of 1.3 eV, has (+2/0) at 0.27 eV; (0/−1) at 0.39 eV; (−1/−2) at 0.44 eV. That puts (+2/0) 1.07 eV, (0/−1) 0.95 eV and (−1/−2) 0.90 eV below HSE06's conduction-band bottom.", "At a charge of −2, its 3 nearest S (at first 2.53 Å away) move about 0.1 Å inwards, and its 3 nearest Se (at first 2.70 Å away) move about 0.05 Å outwards. At a charge of −1, with one unpaired electron and 86% of the atoms' spin on six Se, its 3 nearest S (at first 2.53 Å away) move about 0.1 Å inwards, and its 3 nearest Se (at first 2.70 Å away) move about 0.05 Å outwards. At a charge of 0, its 3 nearest S (at first 2.53 Å away) move about 0.05 Å inwards, and its 3 nearest Se (at first 2.70 Å away) move by up to 0.1 Å outwards and 0.5 Å inwards, and two Se have formed a bond of 2.55 Å. At a charge of +2, one Se atom nearby moves 2.2 Å, into the empty site, and then has 2 Se at 2.55 to 2.61 Å and 3 S at 2.57 to 3.11 Å.", "At a charge of +2 it has in effect become Se on Mg's site beside a vacancy of Se. No barrier to that change was calculated, so a plain vacancy may persist, with other levels. Only the nearest neighbours are listed, so longer bonds may be left out.", "The remaining notes are on the crystal's structure and ground state.", "At its size, the gap in r²SCAN+rVV10 is typically 20 to 40% too narrow, by our tests, and can be under half the real one."]}, "run_times": {"this_property": ["Our DFT code, r²SCAN DFPT permittivity and Born charges with their ground state (9 atoms, 144 k-points, 432-point k-mesh for the density and further k-points of its own for the field's response): 70 s on 4 vCPUs (AMD EPYC 9R45).", "Our DFT code, RPA@r²SCAN dielectric matrix at one q-point with its ground state (9 atoms, 9 k-points, 773 empty bands, 150 eV screening cutoff): 56 s on 16 vCPUs (Intel Xeon).", "Our DFT code, DD-RSH-CAM single point (9 atoms, 98 k-points): 34 s on 16 vCPUs (Intel Xeon).", "Our DFT code, r²SCAN single point (9 atoms, 72 k-points): 4 s on 4 vCPUs (Intel Xeon 6975P-C).", "Our DFT code, r²SCAN single point (9 atoms, 300 k-points): 3 s on 16 vCPUs (AMD EPYC).", "Our DFT code, r²SCAN single point with band energies, 3 runs (9 atoms, 144 k-points): from 10 s (bands at 4 k-points) to 38 s (bands at 95 k-points) on 4 vCPUs, summing to 61 s.", "Our DFT code, HSE06 single point (9 atoms, 98 k-points): 23 s on 16 vCPUs (Intel Xeon).", "Our DFT code, r²SCAN DFPT Γ-point phonons, permittivity and Born charges with their ground state (9 atoms, 144 k-points, 432-point k-mesh for the density and further k-points of its own for the field's response): 3.1 min on 4 vCPUs (Intel Xeon 6975P-C).", "pydefect, finite-size charge corrections, 24 runs: 1 to 3 s each on 4 vCPUs, summing to 45 s.", "Its runs, timed or not, include those on the perfect crystal, and the semilocal search for the defect's structures."]}}